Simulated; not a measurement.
{"material": "amorphous Zr₅₅Ta₃₁Nb₇Ti₇ oxide", "family": "optical oxide films and glasses", "design": {"base": "Zr", "second": "Ti", "second_percent": 7, "third": "Nb", "third_percent": 7, "fourth": "Ta", "fourth_percent": 31}, "nominal_atomic_percent": {"Nb": 2.19, "O": 68.65, "Ta": 9.72, "Ti": 2.19, "Zr": 17.24}, "method": "One cell of this glass, which learned potentials quenched from the melt and DFT then relaxed. One cell's values scatter about the glass's. Springs kept the hot anions from pairing. So fast a quench leaves more disorder than a real glass has, and the composition may really crystallise or unmix. VASP then calculated the cells in r²SCAN+rVV10 at one k-point, without spin. A learned potential proposes how the ions follow a strain or a field, and directions in which it slides are pinned. That can leave one cell's modulus a fifth too high. The moduli are Voigt's averages, an upper bound. Neighbours are counted within 1.32 times the cation's usual distance to its three nearest anions, and their means are over the cations. The mean bond length averages each kind of bond's median. The formation energy is from the elements' crystals and molecules, with no correction. The electrons' responses are plain r²SCAN's. The spectrum is of independent electrons on a finer mesh, with the empty bands raised by HSE06's shift. Tauc's line is fitted where α is 30,000 to 200,000 per cm, and no gap is given where it ends well below the cells' lowest transitions. The index is at 633 nm, from ε∞ in a finite field, with that spectrum's dispersion.", "check_against_measurements": {"summary": "Against measurements on dense films and bulk glasses of oxides and oxynitrides, this method's mean error, and its root-mean-square error in a change, were: density 1% low and 5% (45 cases); Young's modulus 18% low and 21% (29 cases); index 1% high and 3% (34 cases); dielectric constant κ 3% low and 37% (76 cases); Tauc gap 13% low and 23% (31 cases, and 1 with no value). Over amorphous materials of all sorts, they were 1% high and 2% for 50 bond lengths, and 1% high and 13% for 53 coordination numbers. No formation energy or thermal conductivity was compared.", "properties": {"density": {"bar": "met", "least_change_taken_as_resolved": "12%"}, "Young's modulus": {"bar": "missed, with an error in a change of 21% (23% among films), against a bar of 11% and 64% for predicting no change", "least_change_taken_as_resolved": "26%"}, "refractive index": {"bar": "missed, with an error in a change of 4.1% among films, against a bar of 3.5% and 19% for predicting no change", "least_change_taken_as_resolved": "7%"}, "dielectric constant κ": {"bar": "missed, with an error in a change of 37% (45% among films), against a bar of 15% and 90% for predicting no change", "least_change_taken_as_resolved": "57%"}, "Tauc gap": {"bar": "missed, with an error in a change of 23%, against a bar of 9% and 39% for predicting no change", "least_change_taken_as_resolved": "26%"}, "mean bond length": {"bar": "missed, with an error in a change of 2.7% among films, against a bar of 2% and 22% for predicting no change", "least_change_taken_as_resolved": "4%"}, "mean coordination number": {"bar": "missed, with an error in a change of 13% (15% among films), against a bar of 10% and 69% for predicting no change", "least_change_taken_as_resolved": "17%"}}}, "known_limit": "In the comparison with measurements, five of nine films with much La or Zr had a calculated κ of 1.6 to 1.8 times the measured one, though two of LaLuO₃ had a third too little. So a rise in κ that comes from adding either may not be real.", "atoms_in_the_cell": {"Nb": 3, "O": 68, "Ta": 9, "Ti": 2, "Zr": 17}, "density_g_per_cm3": 6.09, "youngs_modulus_gpa": 128.798, "mean_coordination": 6.323, "mean_bond_length_angstrom": 2.085, "formation_energy_ev_per_atom": -3.336, "static_dielectric_constant": 20.837, "refractive_index": 2.183, "tauc_gap_ev": 4.416, "bulk_modulus_gpa": 116.031, "shear_modulus_gpa": 48.973, "electronic_dielectric_constant": 4.579, "hse06_gap_between_levels_at_gamma_ev": 4.571, "failures": [], "structure_from_the_learned_potential": {"cubic_cell_side_angstrom": 10.852, "positions_angstrom": {"Nb": [[3.343, 2.766, 3.128], [8.932, 0.011, 8.64], [0.43, 3.21, 1.631]], "O": [[5.484, 2.741, 9.96], [6.712, 6.869, 1.579], [1.392, 2.512, 3.108], [8.688, 7.063, 3.736], [3.791, 6.248, 1.143], [6.966, 3.7, 7.634], [1.673, 9.813, 5.085], [7.777, 1.157, 3.531], [3.68, 10.816, 3.376], [4.205, 1.667, 1.648], [5.816, 5.027, 10.806], [1.579, 3.925, 7.297], [9.992, 4.183, 2.611], [5.212, 2.115, 3.968], [4.769, 8.784, 6.455], [2.405, 3.303, 1.064], [0.991, 1.05, 7.036], [0.347, 5.824, 4.596], [8.425, 4.465, 10.718], [1.485, 10.538, 2.252], [1.385, 7.505, 7.035], [7.087, 10.746, 8.683], [7.511, 8.402, 10.432], [8.144, 8.553, 7.305], [5.581, 4.83, 5.276], [7.057, 1.206, 1.006], [9.35, 6.658, 0.931], [3.269, 7.956, 4.581], [8.079, 9.341, 4.825], [10.166, 1.737, 1.376], [0.149, 3.452, 10.433], [6.626, 6.001, 8.702], [6.717, 7.492, 5.471], [0.863, 7.847, 3.226], [5.08, 10.137, 1.278], [5.665, 9.788, 4.305], [10.367, 9.532, 8.824], [8.82, 10.48, 10.726], [2.748, 5.855, 5.711], [7.886, 3.125, 5.257], [3.074, 0.309, 10.56], [4.566, 3.057, 7.404], [9.423, 1.678, 9.073], [2.312, 9.858, 8.095], [10.504, 8.442, 5.516], [9.335, 6.798, 9.413], [7.291, 9.753, 2.102], [3.008, 8.814, 0.627], [7.029, 0.825, 6.068], [5.085, 9.496, 9.43], [3.057, 2.812, 5.019], [6.393, 3.981, 2.162], [9.801, 4.392, 8.407], [0.715, 8.12, 0.144], [8.826, 5.791, 6.27], [0.703, 5.463, 1.115], [9.919, 9.39, 2.032], [10.087, 0.364, 4.026], [2.184, 2.127, 8.973], [4.46, 5.827, 7.522], [1.064, 5.815, 9.437], [9.773, 2.597, 6.533], [3.904, 4.481, 3.006], [5.294, 6.819, 3.51], [9.451, 0.039, 6.748], [3.057, 7.422, 9.274], [3.846, 0.44, 6.22], [3.534, 4.502, 9.453]], "Ta": [[10.246, 5.312, 10.275], [0.386, 9.734, 3.435], [5.378, 4.556, 8.723], [5.273, 5.594, 2.019], [8.704, 1.329, 5.317], [1.478, 7.204, 5.148], [8.753, 7.603, 5.787], [3.749, 9.843, 5.044], [3.292, 9.312, 9.574]], "Ti": [[3.24, 10.485, 1.421], [8.633, 4.097, 6.938]], "Zr": [[2.413, 5.721, 7.822], [9.728, 8.527, 10.713], [6.953, 8.135, 3.34], [5.843, 3.007, 5.727], [6.941, 3.215, 0.472], [2.157, 6.76, 0.153], [6.609, 10.12, 10.721], [4.758, 6.631, 5.574], [3.433, 2.534, 10.424], [0.235, 2.736, 8.368], [6.658, 9.594, 6.352], [2.797, 2.127, 6.842], [8.89, 0.338, 2.002], [5.804, 0.553, 2.819], [0.632, 9.887, 7.027], [10.29, 6.154, 2.795], [7.424, 6.4, 10.472]]}}, "structure_relaxed_by_dft": {"cubic_cell_side_angstrom": 10.817, "positions_angstrom": {"Nb": [[3.321, 2.764, 3.105], [8.874, 0.012, 8.604], [0.412, 3.187, 1.627]], "O": [[5.476, 2.715, 9.914], [6.717, 6.855, 1.585], [1.362, 2.502, 3.118], [8.654, 7.062, 3.744], [3.806, 6.228, 1.151], [6.974, 3.658, 7.622], [1.674, 9.828, 5.055], [7.746, 1.173, 3.504], [3.666, 10.815, 3.358], [4.233, 1.706, 1.626], [5.808, 4.99, 10.791], [1.579, 3.905, 7.289], [9.897, 4.145, 2.58], [5.19, 2.121, 3.936], [4.728, 8.749, 6.435], [2.385, 3.296, 1.085], [0.995, 1.052, 7.013], [0.343, 5.736, 4.574], [8.413, 4.442, 10.688], [1.461, 10.479, 2.269], [1.342, 7.464, 7.001], [7.021, 10.714, 8.596], [7.471, 8.378, 10.368], [8.138, 8.594, 7.316], [5.587, 4.823, 5.274], [7.036, 1.193, 0.989], [9.338, 6.648, 0.907], [3.236, 7.931, 4.555], [8.046, 9.345, 4.827], [10.165, 1.683, 1.338], [0.172, 3.422, 10.397], [6.627, 5.965, 8.671], [6.706, 7.491, 5.5], [0.851, 7.779, 3.21], [5.058, 10.122, 1.257], [5.634, 9.761, 4.291], [10.33, 9.514, 8.768], [8.778, 10.458, 10.655], [2.753, 5.809, 5.701], [7.876, 3.152, 5.218], [3.012, 0.281, 10.562], [4.57, 3.067, 7.366], [9.348, 1.692, 9.015], [2.294, 9.807, 8.065], [10.469, 8.448, 5.442], [9.313, 6.79, 9.36], [7.266, 9.716, 2.068], [3.02, 8.748, 0.691], [7.001, 0.869, 6.04], [5.033, 9.468, 9.382], [3.055, 2.795, 5.002], [6.412, 3.967, 2.187], [9.784, 4.38, 8.388], [0.749, 8.143, 0.061], [8.825, 5.796, 6.267], [0.693, 5.431, 1.13], [9.877, 9.343, 2.009], [10.043, 0.361, 4.015], [2.199, 2.095, 8.95], [4.456, 5.813, 7.511], [1.077, 5.788, 9.424], [9.755, 2.597, 6.506], [3.902, 4.476, 3.019], [5.291, 6.819, 3.517], [9.426, 0.058, 6.707], [3.054, 7.376, 9.28], [3.899, 0.453, 6.205], [3.528, 4.47, 9.435]], "Ta": [[10.211, 5.293, 10.216], [0.346, 9.667, 3.447], [5.377, 4.52, 8.687], [5.288, 5.572, 2.035], [8.697, 1.34, 5.287], [1.469, 7.128, 5.118], [8.706, 7.61, 5.794], [3.724, 9.815, 5.032], [3.244, 9.274, 9.57]], "Ti": [[3.198, 10.416, 1.451], [8.614, 4.089, 6.898]], "Zr": [[2.413, 5.696, 7.821], [9.709, 8.511, 10.654], [6.925, 8.14, 3.337], [5.837, 2.978, 5.687], [6.934, 3.201, 0.482], [2.148, 6.725, 0.209], [6.566, 10.091, 10.667], [4.747, 6.611, 5.563], [3.436, 2.522, 10.413], [0.25, 2.709, 8.358], [6.61, 9.61, 6.378], [2.796, 2.11, 6.821], [8.853, 0.333, 1.988], [5.782, 0.561, 2.794], [0.613, 9.857, 6.991], [10.21, 6.111, 2.801], [7.403, 6.385, 10.444]]}}, "run_times": ["melt and quench on the learned potential PET-MAD-S 1.6, 6 runs (99 to 102 atoms): 3,774 to 10,628 s each on 4 vCPUs (AMD EPYC, Intel Xeon).", "r²SCAN+rVV10 relaxation in VASP, 6 runs (99 to 102 atoms): 328 to 1,064 s each on 16 vCPUs (AMD EPYC, Intel Xeon).", "r²SCAN response to a field in VASP, 4 runs (99 to 102 atoms): 1,152 to 1,745 s each on 16 vCPUs (AMD EPYC, Intel Xeon).", "r²SCAN response to a field in VASP (again, by damped steps, as the Born charges had missed their sum rule) (99 atoms): 4,601 s on 16 vCPUs (AMD EPYC).", "r²SCAN+rVV10 force constants in VASP, 4 runs (99 to 102 atoms): 563 to 818 s each on 16 vCPUs (AMD EPYC, Intel Xeon).", "r²SCAN+rVV10 elastic constants in VASP, 6 runs (99 to 102 atoms): 848 to 1,385 s each on 16 vCPUs (AMD EPYC, Intel Xeon).", "HSE06 levels in VASP, 4 runs (99 to 102 atoms): 171 to 322 s each on 16 vCPUs (Intel Xeon).", "r²SCAN optical spectrum in VASP, 4 runs (99 to 102 atoms): 732 to 1,123 s each on 16 vCPUs (AMD EPYC, Intel Xeon)."]}